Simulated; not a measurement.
{"formula": "YAu4GaAl2", "space_group": "R-3m", "property": "Mössbauer parameters", "of": {"nucleus": "197Au"}, "method": {"name": "r²SCAN", "program": "dft", "known_error": "Those of linear gold(I) were 11 to 38% too small, and those of square-planar gold(III) up to 1.9 mm/s off, most of all where the measured one is near zero."}, "notes": ["Spin–orbit coupling is left out, which can move the gradients at and beside Au. In our tests it moved some heavy elements' by next to nothing, and Bi's in Bi₂Se₃ by over half.", "The line was fitted to shifts from −1.47 to +2.45 mm/s, so one outside that range may be further off."], "caution": "Some of these results are doubtful; see the notes after them.", "values": {"sites": {"Au1": {"isomer_shift_mm_per_s": null, "quadrupole_splitting_mm_per_s": 0.5, "Vzz_1e21_V_per_m2": 4.74, "asymmetry": 0, "Vzz_axis": "along c"}, "Au2": {"isomer_shift_mm_per_s": null, "quadrupole_splitting_mm_per_s": 0.06}}}, "structure": {"cell": {"a": 4.286, "c": 28.399}, "sites": [["Y", "3a", 0, 0, 0], ["Au", "6c", 0, 0, 0.1244], ["Au", "6c", 0, 0, 0.3952], ["Ga", "3b", 0, 0, 0.5], ["Al", "6c", 0, 0, 0.2444]], "relaxed_in": "r²SCAN", "starting_structure": "a calculated one from the Alexandria database"}, "ground_state": {"method": "r²SCAN", "program": "dft", "energy_above_hull_meV_per_atom": 105, "magnetic_order": "none"}, "notes_on_the_results": {"notes": ["The parameters are for atoms at rest. Velocities are for the γ ray of 77.3 keV. The splitting has the sign of eQVzz, for the ground level's tabulated quadrupole moment Q of +547 mb (Stone, IAEA, INDC(NDS)-0833, 2021). A site's number counts its element's sites in the structure's order.", "At Au1 the isomer shift comes out as +3.11 mm/s.", "At Au1, a coarser mesh of k-points changes the quadrupole splitting by 0.03 mm/s.", "At Au2 the isomer shift comes out as +6.19 mm/s.", "At Au2, a coarser mesh of k-points changes the quadrupole splitting by 0.02 mm/s.", "So its gradient, in 10²¹ V/m², isn't given as a value: Vzz = +0.59 along c and η = 0.", "By Löwdin's projections in the DFT code, Au1's d orbitals hold 9.61 electrons, and dxy + dx²−y² − (dxz + dyz)/2 − dz² is −0.06, with z along the axis of Vzz; Au2's d orbitals hold 9.59 electrons, and dxy + dx²−y² − (dxz + dyz)/2 − dz² is −0.04, with z along the axis of Vzz. These counts move charge from anions to cations, so they compare only between sites with like neighbours, and to about 0.03 electron. A positive imbalance makes Vzz more positive, but uneven p orbitals, which aren't counted, often outweigh it.", "The isomer shift is against a source in Pt, from the density at the nucleus by a straight line that is fitted to the measured shifts of 12 sites. It misses those by nearly a fifth of their range, so the shift isn't given as a value."]}, "run_times": {"this_property": ["r²SCAN single point with electric field gradients (8 atoms, 3,200 k-points): 72 s on 4 vCPUs (Intel Xeon).", "r²SCAN single point with electric field gradients on a coarser k-mesh as a check (8 atoms, 1,350 k-points): 21 s on 4 vCPUs (Intel Xeon).", "r²SCAN single point (8 atoms, 722 k-points): 12 s on 4 vCPUs (AMD EPYC).", "Together these used 7.0 vCPU-minutes."]}}